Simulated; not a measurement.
{"formula": "Ca4PdSn", "space_group": "C2/c", "property": "Mössbauer parameters", "of": {"nucleus": "119Sn"}, "method": {"name": "r²SCAN", "program": "dft", "known_error": "These runs use the DFT code's usual PAW data, as the ground state did."}, "notes": ["The parameters are for atoms at rest. Velocities are for the γ ray of 23.87 keV. The splitting has the sign of eQVzz, for the excited level's tabulated quadrupole moment Q of −132 mb (Stone, IAEA, INDC(NDS)-0833, 2021).", "The hyperfine field rests on the calculated magnetic order, leaves out its orbital and dipolar parts, and isn't given as a value. At Sb in Pd₂MnSb it was 15% too large (Phys. Rev. C 13, OSTI 7362589).", "The isomer shift is against CaSnO₃ or SnO₂, from the density at the nucleus by a straight line that is fitted to the measured shifts of 27 sites. How well it ranks similar crystals hasn't been tested.", "Spin–orbit coupling is left out, which can move the gradients at and beside Sn. In our tests it moved some heavy elements' by next to nothing, and Bi's in Bi₂Se₃ by over half.", "The gradients are those of the magnetic state, whose order, uneven filling of the orbitals or slight distortion can give a site a gradient or an asymmetry that the structure's symmetry forbids."], "caution": "The crystal's structure or ground state is in some doubt; see the notes after the results.", "values": {"sites": {"Sn": {"isomer_shift_mm_per_s": 1.91, "quadrupole_splitting_mm_per_s": -1.2, "Vzz_1e21_V_per_m2": 14.5, "asymmetry": 0.01, "Vzz_axis": "at 57° to its shortest bond (to Ca)", "contact_hyperfine_field_T": null}}}, "structure": {"cell": {"a": 9.366, "b": 14.22, "c": 6.217, "beta": 116.79}, "sites": [["Ca", "8f", 0.1194, 0.1736, 0.077], ["Ca", "8f", 0.2078, 0.4368, 0.3106], ["Pd", "4e", 0, 0.0021, 0.25], ["Sn", "4e", 0, 0.6337, 0.25]], "relaxed_in": "r²SCAN", "starting_structure": "a calculated one from the Alexandria database"}, "ground_state": {"method": "r²SCAN", "program": "dft", "energy_above_hull_meV_per_atom": 78, "magnetic_order": "ferromagnetic", "kind_of_order_is_decided_in_this_method": false}, "notes_on_the_results": {"notes": ["At Sn the calculation gives a contact hyperfine field of +7.5 T, counted as positive along the crystal's net spin moment.", "The remaining notes are on the crystal's structure and ground state.", "The magnetic order is undecided, since a rougher run with opposed spins, which are slight within the atomic spheres, ended near or below parallel spins and wasn't followed up. DFT often gives a metal weak moments that the real one lacks, so this one's may not be real."]}, "run_times": {"this_property": ["r²SCAN single point with electric field gradients (12 atoms, 528 k-points, spin-polarised): 2.7 min on 16 vCPUs (Intel Xeon).", "r²SCAN single point with electric field gradients on a coarser k-mesh as a check (12 atoms, 288 k-points, spin-polarised): 2.1 min on 16 vCPUs (Intel Xeon).", "Together these used 78 vCPU-minutes."]}}